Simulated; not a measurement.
{"formula": "Ag2PbTiF8", "space_group": "P2/m", "property": "spin–orbit splittings at the band edges", "method": {"name": "r²SCAN with spin–orbit coupling", "program": "dft", "known_error": "In our tests on 11 semiconductors with no atom heavier than tellurium, r²SCAN's split-off energies were typically 5% under the measured ones (in Carrier and Wei, arXiv:cond-mat/0403409), while its gaps are usually too narrow, and its spin splittings have had only one test against measurement (Sakano et al., arXiv:1205.3005)."}, "notes": ["The bands, and so the gap, were made self-consistent with spin–orbit coupling, with no atom moved.", "The crystal has an inversion, which with time reversal keeps every level twofold, so no band's spins are split.", "Coordinates of k are in the reciprocal axes of the conventional cell.", "The remaining notes are on the crystal's structure and ground state.", "r²SCAN puts Cu's and Ag's filled d levels too high, so such a compound's gap is typically 1 to 2 eV too narrow, and can close."], "structure": {"cell": {"a": 4.399, "b": 7.411, "c": 5.56, "beta": 96.06}, "sites": [["Ag", "2i", 0, 0.254, 0], ["Pb", "1g", 0.5, 0, 0.5], ["Ti", "1h", 0.5, 0.5, 0.5], ["F", "2m", 0.0014, 0, 0.2576], ["F", "2n", 0.1403, 0.5, 0.292], ["F", "4o", 0.376, 0.3108, 0.6964]], "relaxed_in": "r²SCAN", "starting_structure": "a calculated one from the Alexandria database"}, "values": {"r²SCAN_gap_without_the_coupling_eV": 1.99, "r²SCAN_gap_with_the_coupling_eV": 1.93, "valence_top_at": "near k = (0.33, 0, 0.08)", "conduction_bottom_at": "zone-boundary point k = (0.5, 0.5, −0.5)", "valence_spin_splitting_meV": 0, "valence_spin_splitting_coefficient_α_eV_Å": 0, "conduction_spin_splitting_meV": 0, "conduction_spin_splitting_coefficient_α_eV_Å": 0}, "ground_state": {"method": "r²SCAN", "program": "dft", "energy_above_hull_meV_per_atom": 53, "magnetic_order": "none"}, "notes_on_the_results": {"notes": ["Without the coupling, neither edge is a threefold level that lies clear of the other bands, so no split-off energy is given."]}, "run_times": {"this_property": ["r²SCAN+SOC single point with band energies (12 atoms, 48 k-points, with a search for the band edges over many further k-points): 12 s on 16 vCPUs (Intel Xeon)."]}}